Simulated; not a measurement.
{"material": "amorphous Zr₀.₉Al₀.₁O₁.₉₅ on 4H-SiC", "family": "amorphous insulators on GaN and silicon carbide", "design": {"channel": "4H-SiC", "host": "Zr", "guest": "Al", "share": 0.1, "nitrogen": 0}, "what": "one cell of amorphous Zr₀.₉Al₀.₁O₁.₉₅", "formula": "Al4Zr31O68", "method": "Quenched from the melt with the learned potential PET-MAD, which also gave the vibrations, and relaxed with its cell in r²SCAN (our DFT code). The gap with vibrations is from one snapshot, so its difference from the gap at rest is noisy. A gap is at Γ. It passes over one filled level for every 20 anions, and up to as many empty ones that are spread over fewer than ten atoms. The optical permittivity is from r²SCAN in VASP.", "check_against_measurements": {"summary": "Barriers for holes were compared with 18 photoemission values from three groups, mostly of simple oxides on GaN. A change of insulator within one group's values was 0.63 eV off, against 1.03 eV for predicting no change, but among the metal oxides alone it was hardly better than predicting no change. Barriers for electrons failed the same check (1.6 eV off, no better than no change), and oxynitrides, the interface's own dipole and the other properties are unchecked.", "properties": {"barrier for holes": {"bar": "missed, with an error in a change of 0.63 eV, where 0.5 was allowed and predicting no change gives 1.03", "least_change_taken_as_resolved": "0.65 eV"}}, "failed": {"barrier for electrons": "an error in a change of 1.63 eV, against a bar of 0.50 and 1.60 for predicting no change"}}, "known_limit": "Against 12 measured cases on GaN and SiC, ten of this method's conduction edges were within about 0.8 eV, as often high as low. MgO's was about 3 eV too low, and that of an oxide of Al and Ti 1.5 eV too high. So a change in the barrier for electrons between insulators was no better than predicting none.", "caveats": ["By our own rule, a cell is partly crystallised if its cations' strongest Bragg peak is over half a perfect crystal's. Glassy ones have 0.15 to 0.4 of it, and some lie between.", "The hybrid's gaps of these glasses can miss those of real films by about 2 eV either way. Silica's is 9.9 eV against a measured 8.9 (Afanas'ev and Stesmans, 2000), and MgO's barriers on GaN are 2.3 eV for holes and 0.1 for electrons, against a measured 1.2 and 2.8 (Supardan and colleagues, 2019)."], "quench_ps": 13.8, "partly_crystallised": false, "density_g_cm3": 5.123, "optical_permittivity_zz": 4.375, "gap_ev": {"r2scan": 4.307, "hse06": 5.396, "dielectric_dependent_pbe0": 5.959, "dielectric_dependent_pbe0_with_vibrations": 5.606}, "cations": {"Al": {"anions_around": 4.5, "median_bond_angstrom": 1.808}, "Zr": {"anions_around": 6.613, "median_bond_angstrom": 2.136}}, "largest_force_left_ev_angstrom": 0.035, "structure_from_learned_potential": {"lattice_angstrom": [[10.936, 0.0, 0.0], [0.0, 10.936, 0.0], [0.0, 0.0, 10.936]], "sites_fractional": [["Al", 0.0109, 0.9967, 0.4816], ["Zr", 0.5717, 0.6148, 0.2906], ["O", 0.7188, 0.5715, 0.5465], ["O", 0.6556, 0.7896, 0.624], ["O", 0.992, 0.4857, 0.9573], ["O", 0.2594, 0.1088, 0.7477], ["O", 0.9761, 0.02, 0.9638], ["Zr", 0.3156, 0.9105, 0.1051], ["O", 0.9441, 0.2143, 0.1112], ["O", 0.7827, 0.9424, 0.8571], ["Al", 0.2212, 0.0942, 0.3517], ["O", 0.5223, 0.4651, 0.4154], ["Zr", 0.8001, 0.7497, 0.5095], ["O", 0.4634, 0.5525, 0.9102], ["Zr", 0.0462, 0.5459, 0.3351], ["Zr", 0.6091, 0.6133, 0.6944], ["Zr", 0.0257, 0.0327, 0.1559], ["O", 0.3659, 0.5605, 0.299], ["O", 0.2418, 0.7805, 0.684], ["O", 0.9321, 0.1322, 0.5258], ["Zr", 0.4627, 0.8813, 0.3696], ["O", 0.776, 0.3013, 0.6032], ["Zr", 0.7565, 0.0916, 0.4591], ["O", 0.9159, 0.7644, 0.6823], ["O", 0.7225, 0.4826, 0.2913], ["Zr", 0.0796, 0.7041, 0.6028], ["O", 0.8917, 0.7561, 0.0039], ["O", 0.068, 0.0243, 0.3363], ["O", 0.5712, 0.4162, 0.6911], ["O", 0.607, 0.0819, 0.8477], ["O", 0.6863, 0.0463, 0.6239], ["Al", 0.5341, 0.1796, 0.0916], ["O", 0.0634, 0.9753, 0.7465], ["Zr", 0.7937, 0.117, 0.9384], ["O", 0.3506, 0.1979, 0.4097], ["Zr", 0.4581, 0.3852, 0.8342], ["Zr", 0.3552, 0.5842, 0.5025], ["O", 0.3342, 0.7536, 0.9943], ["O", 0.2203, 0.5489, 0.9453], ["O", 0.4844, 0.7088, 0.4412], ["O", 0.4302, 0.9299, 0.7787], ["Zr", 0.0981, 0.1236, 0.8558], ["Zr", 0.8072, 0.3364, 0.1827], ["O", 0.8561, 0.9267, 0.4582], ["O", 0.7286, 0.5515, 0.8252], ["O", 0.5914, 0.0229, 0.3615], ["Zr", 0.2957, 0.6764, 0.8255], ["O", 0.1832, 0.6269, 0.4579], ["O", 0.3121, 0.4057, 0.51], ["O", 0.9686, 0.4279, 0.2004], ["O", 0.8583, 0.9643, 0.1851], ["O", 0.9566, 0.4219, 0.4511], ["Zr", 0.3529, 0.3735, 0.3053], ["O", 0.1772, 0.1686, 0.2046], ["Zr", 0.6319, 0.2125, 0.6926], ["Zr", 0.6915, 0.4009, 0.4564], ["O", 0.3265, 0.9841, 0.2862], ["O", 0.9526, 0.6711, 0.2176], ["O", 0.5906, 0.2288, 0.4915], ["Zr", 0.6352, 0.6025, 0.9898], ["O", 0.3869, 0.9424, 0.5211], ["O", 0.449, 0.2095, 0.7122], ["Zr", 0.288, 0.2496, 0.6063], ["O", 0.1357, 0.8875, 0.1282], ["O", 0.4979, 0.2448, 0.235], ["O", 0.1672, 0.5742, 0.7105], ["O", 0.4219, 0.6203, 0.678], ["O", 0.3039, 0.3978, 0.1258], ["Zr", 0.9586, 0.3112, 0.5859], ["Zr", 0.8207, 0.7884, 0.1844], ["Zr", 0.2481, 0.9549, 0.6358], ["O", 0.9539, 0.443, 0.7256], ["O", 0.7735, 0.249, 0.3468], ["O", 0.5219, 0.5363, 0.1304], ["O", 0.7104, 0.7491, 0.3443], ["O", 0.6635, 0.7203, 0.1212], ["O", 0.2993, 0.3795, 0.761], ["O", 0.1043, 0.8762, 0.5316], ["O", 0.1839, 0.1027, 0.519], ["O", 0.6977, 0.1891, 0.0848], ["O", 0.9555, 0.6633, 0.4641], ["Zr", 0.9542, 0.8576, 0.8446], ["Zr", 0.6181, 0.9058, 0.7668], ["Al", 0.505, 0.161, 0.3727], ["Zr", 0.0453, 0.6477, 0.0364], ["O", 0.1633, 0.6042, 0.1745], ["O", 0.6025, 0.7406, 0.8507], ["O", 0.1465, 0.2852, 0.9476], ["O", 0.1011, 0.7474, 0.8865], ["O", 0.1685, 0.3896, 0.3145], ["O", 0.4628, 0.2543, 0.9644], ["Zr", 0.4047, 0.0857, 0.8756], ["Zr", 0.117, 0.3267, 0.1344], ["O", 0.429, 0.7795, 0.2128], ["O", 0.7513, 0.4524, 0.038], ["Zr", 0.3369, 0.5871, 0.1058], ["O", 0.7049, 0.2808, 0.8519], ["Zr", 0.1228, 0.4293, 0.8191], ["Zr", 0.8363, 0.4109, 0.8673], ["O", 0.9209, 0.2173, 0.8432], ["O", 0.463, 0.0342, 0.0587], ["O", 0.2428, 0.036, 0.9647], ["O", 0.1145, 0.2764, 0.6854]]}, "structure_after_r2scan": {"lattice_angstrom": [[10.888, 0.028, -0.285], [0.028, 10.982, 0.079], [-0.285, 0.079, 10.916]], "sites_fractional": [["Al", 0.0293, 0.0001, 0.4956], ["Zr", 0.5588, 0.611, 0.2776], ["O", 0.7167, 0.5742, 0.5407], ["O", 0.6615, 0.795, 0.6218], ["O", 0.9996, 0.4625, 0.9616], ["O", 0.2786, 0.1006, 0.7429], ["O", 0.0014, 0.0302, 0.9588], ["Zr", 0.3302, 0.9107, 0.1074], ["O", 0.9376, 0.2139, 0.1144], ["O", 0.8044, 0.9298, 0.868], ["Al", 0.2305, 0.0845, 0.3526], ["O", 0.5122, 0.4446, 0.3973], ["Zr", 0.8024, 0.7453, 0.5119], ["O", 0.494, 0.5625, 0.8633], ["Zr", 0.0483, 0.5482, 0.3421], ["Zr", 0.6003, 0.6245, 0.692], ["Zr", 0.0365, 0.0345, 0.1596], ["O", 0.3561, 0.5552, 0.2957], ["O", 0.2017, 0.8073, 0.7477], ["O", 0.9414, 0.1384, 0.5187], ["Zr", 0.4825, 0.8679, 0.3786], ["O", 0.7772, 0.3148, 0.6118], ["Zr", 0.7651, 0.0876, 0.4612], ["O", 0.9287, 0.7692, 0.6767], ["O", 0.712, 0.4835, 0.2863], ["Zr", 0.0912, 0.7031, 0.5993], ["O", 0.8205, 0.71, 0.0228], ["O", 0.0717, 0.0162, 0.3402], ["O", 0.5152, 0.467, 0.6383], ["O", 0.6294, 0.084, 0.8573], ["O", 0.7123, 0.0423, 0.6321], ["Al", 0.533, 0.1843, 0.0965], ["O", 0.0507, 0.9998, 0.7234], ["Zr", 0.8067, 0.095, 0.9721], ["O", 0.3545, 0.191, 0.4156], ["Zr", 0.4689, 0.3859, 0.828], ["Zr", 0.3747, 0.5623, 0.5088], ["O", 0.335, 0.7514, 0.9967], ["O", 0.2563, 0.5316, 0.9338], ["O", 0.4935, 0.6884, 0.4417], ["O", 0.4493, 0.9349, 0.7715], ["Zr", 0.1243, 0.1192, 0.8501], ["Zr", 0.7976, 0.3411, 0.1854], ["O", 0.8682, 0.9272, 0.4596], ["O", 0.7389, 0.5643, 0.8111], ["O", 0.6002, 0.0201, 0.3672], ["Zr", 0.3116, 0.6737, 0.8253], ["O", 0.1904, 0.6165, 0.4656], ["O", 0.2987, 0.3935, 0.5005], ["O", 0.9548, 0.4431, 0.1932], ["O", 0.8524, 0.969, 0.1407], ["O", 0.9602, 0.4224, 0.4493], ["Zr", 0.3442, 0.3646, 0.3041], ["O", 0.1759, 0.1687, 0.2074], ["Zr", 0.6518, 0.2048, 0.6984], ["Zr", 0.6838, 0.4031, 0.4571], ["O", 0.3477, 0.9881, 0.2895], ["O", 0.9376, 0.6881, 0.2347], ["O", 0.5988, 0.2191, 0.4991], ["Zr", 0.6464, 0.6171, 0.9872], ["O", 0.4014, 0.9224, 0.5241], ["O", 0.4662, 0.2141, 0.7096], ["Zr", 0.2923, 0.2445, 0.6054], ["O", 0.1545, 0.9034, 0.1345], ["O", 0.4919, 0.2388, 0.2385], ["O", 0.171, 0.5798, 0.7188], ["O", 0.4023, 0.6749, 0.6627], ["O", 0.2878, 0.3942, 0.1272], ["Zr", 0.9595, 0.3127, 0.5853], ["Zr", 0.7972, 0.7972, 0.1887], ["Zr", 0.2725, 0.9419, 0.6408], ["O", 0.9601, 0.4344, 0.7315], ["O", 0.7705, 0.254, 0.3515], ["O", 0.5042, 0.5443, 0.1084], ["O", 0.695, 0.7676, 0.3497], ["O", 0.6347, 0.7237, 0.1359], ["O", 0.3016, 0.3708, 0.7509], ["O", 0.1278, 0.869, 0.53], ["O", 0.1929, 0.0899, 0.5208], ["O", 0.6947, 0.1999, 0.0866], ["O", 0.9571, 0.6574, 0.4711], ["Zr", 0.9747, 0.8675, 0.8289], ["Zr", 0.6392, 0.9085, 0.766], ["Al", 0.5061, 0.1531, 0.377], ["Zr", 0.9848, 0.6227, 0.0557], ["O", 0.1398, 0.5991, 0.1681], ["O", 0.61, 0.754, 0.8534], ["O", 0.1392, 0.2754, 0.9452], ["O", 0.0505, 0.7371, 0.9354], ["O", 0.1552, 0.3873, 0.3087], ["O", 0.4588, 0.2547, 0.9638], ["Zr", 0.4265, 0.0838, 0.8748], ["Zr", 0.102, 0.3329, 0.1314], ["O", 0.4241, 0.7761, 0.224], ["O", 0.752, 0.455, 0.0295], ["Zr", 0.315, 0.5888, 0.1097], ["O", 0.6492, 0.3412, 0.8216], ["Zr", 0.1331, 0.4252, 0.8213], ["Zr", 0.827, 0.4099, 0.859], ["O", 0.8506, 0.2165, 0.8455], ["O", 0.4801, 0.0332, 0.0611], ["O", 0.2631, 0.0294, 0.9546], ["O", 0.1147, 0.2635, 0.6902]]}, "run_times": ["r²SCAN and HSE06 on the channel's crystal in our DFT code (8 atoms): 8 s on 16 vCPUs (Intel Xeon).", "melt, quench and vibrations of the glass with PET-MAD, 6 runs (103 atoms): 2,084 to 2,220 s each on 4 vCPUs (AMD EPYC).", "r²SCAN relaxation of the glass in our DFT code, 6 runs (103 atoms): 127 to 911 s each on 16 vCPUs (AMD EPYC, Intel Xeon).", "levels of the glass in our DFT code, once with HSE06 and twice with dielectric-dependent PBE0, 6 runs (103 atoms): 203 to 425 s each on 16 vCPUs (AMD EPYC, Intel Xeon).", "melt and quench of the insulator on the channel with PET-MAD, 10 runs (283 atoms): 1,356 to 1,946 s each on 16 vCPUs (AMD EPYC).", "r²SCAN relaxation of the stack in our DFT code, 10 runs (379 atoms): 182 to 670 s each on 16 vCPUs (AMD EPYC, Intel Xeon)."]}